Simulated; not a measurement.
{"formula": "CsK4GaO4", "space_group": "Pbca", "property": "band gap", "method": {"name": "HSE06, without phonons or spin–orbit coupling, but for the values that name the coupling", "program": "dft", "known_error": "In our tests on 31 oxides and halides of Zn, Cd, Ga, In, Ge, Sn or Sb, HSE06's gap was nearly always narrower than the measured one, by 0.55 eV on average."}, "notes": ["HSE06's band edges were sought on its k-mesh, at points where the ground state's bands lie at or near their edges, and where its own levels pointed to a narrower gap. So a place that symmetry doesn't fix is usually taken from those bands, and is only rough.", "Coordinates of k are in the reciprocal axes of the conventional cell."], "values": {"band_gap_eV": 3.87, "gap_type": "indirect", "valence_top_at": "near k = (0.41, 0, 0)", "conduction_bottom_at": "Γ", "least_direct_gap_eV": 3.91, "least_direct_gap_at": "Γ", "band_gap_with_spin_orbit_eV": 3.87}, "structure": {"cell": {"a": 6.643, "b": 20.917, "c": 11.476}, "sites": [["Cs", "8c", 0.0805, 0.0032, 0.1552], ["K", "8c", 0.0922, 0.7467, 0.5823], ["K", "8c", 0.0913, 0.6784, 0.3277], ["K", "8c", 0.0941, 0.1376, 0.7034], ["K", "8c", 0.0963, 0.0671, 0.4402], ["Ga", "8c", 0.1987, 0.1286, 0.9663], ["O", "8c", 0.084, 0.6212, 0.5397], ["O", "8c", 0.1826, 0.5564, 0.8958], ["O", "8c", 0.2202, 0.6357, 0.1236], ["O", "8c", 0.2201, 0.7029, 0.8831]], "relaxed_in": "r²SCAN", "starting_structure": "a calculated one from the Materials Project"}, "ground_state": {"method": "r²SCAN", "program": "dft", "energy_above_hull_meV_per_atom": 0, "band_gap_eV": 2.97, "magnetic_order": "none"}, "notes_on_the_results": {"notes": ["Spin–orbit coupling doesn't change the gap in r²SCAN on this structure, and so is taken not to change HSE06's."]}, "run_times": {"this_property": ["HSE06 single point with band energies (80 atoms, 4 k-points, bands at 1 k-point): 35 s on 32 vCPUs (AMD EPYC).", "r²SCAN+SOC single point with band energies (80 atoms, 6 k-points, with a search for the band edges over many further k-points): 2.3 min on 16 vCPUs (AMD EPYC).", "Together these used 55 vCPU-minutes.", "Of these, the runs added for a study of the band edges with spin–orbit coupling (methods run: r²SCAN+SOC) used 37 vCPU-minutes.", "A calculation may also rest on runs that weren't added for it."]}}